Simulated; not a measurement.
{"material": "Ba₀.₅Ca₀.₅TiO₃/SrHf₀.₂₅Ge₀.₇₅O₃ on Ba₀.₅Ca₀.₅TiO₃(001)", "family": "junctions of perovskite oxides", "design": {"substrate": "Ba0.5Ca0.5TiO3", "face": "001", "first": "Ba0.5Ca0.5TiO3", "second": "SrHf0.25Ge0.75O3"}, "junction": "Ba₀.₅Ca₀.₅TiO₃/SrHf₀.₂₅Ge₀.₇₅O₃ on Ba₀.₅Ca₀.₅TiO₃(001)", "structure": "perovskite", "substrate": "Ba₀.₅Ca₀.₅TiO₃", "face": "(001)", "method": {"program": "dft", "version": "0.2.0 for most permittivities and relaxations of superlattices", "settings": "PAW at 520 eV. Each layer is relaxed in r²SCAN as a strained bulk crystal. Its band edges are those of a dielectric-dependent hybrid, which is PBE0 with its share of exact exchange set once to the inverse of the layer's electronic permittivity in r²SCAN. r²SCAN adds the shifts from a finer k-mesh and from spin–orbit coupling. The potentials at the atoms of an r²SCAN superlattice line up the two layers, whose middles are held while the interfaces relax, and the barriers are the mean of its two interfaces'."}, "check_against_measurements": {"summary": "The barrier for holes was compared with five measured junctions (Schafranek et al., 2011; Treske et al., 2015; Baniecki et al., 2017; Kim et al., 2019; Hoffmann et al., 2026), which are too few for a verdict. Two of the five are photoemission values that their authors think 0.3 and 0.4 eV too small, and two more junctions were left out since laboratories disagree. Its mean error was 0.58 eV in a value, more than the measured values' mean size of 0.34 eV, and 0.43 eV in a change between two junctions, which beats predicting no change (0.73 eV) only through one of the five. Two barriers calculated as 1.1 eV were measured as 0.16 and 0.30 eV, and one calculated as −0.54 eV as 0.15 eV. HSE06, which hadn't been chosen beforehand, did better on the same five, with 0.37 eV in a value and 0.16 eV in a change. The barrier for electrons did worse than predicting no change, with a mean error of 1.2 eV on six junctions, whose values were derived from valence offsets and gaps, or from tunnelling fits that their authors call underestimates (Kim et al., 2017 and 2019; Cho et al., 2021). Alloys and the gaps are unchecked.", "properties": {"barrier for holes": {"bar": "missed, with too few cases, an error in a change of 0.43 eV, against a bar of 0.35 and 0.73 for predicting no change, and an error in a value of 0.58 eV, against a bar of 0.17", "least_change_taken_as_resolved": "0.75 eV"}}, "failed": {"barrier for electrons": "an error in a change of 0.83 eV, against a bar of 0.13 and 0.27 for predicting no change"}}, "warnings": "An alloy is one small ordered cell, the interfaces are undoped, and the atoms don't vibrate. Whether a layer could be grown, or would relax its strain, separate or take another structure, is untested. Each bulk layer keeps a centre of inversion, so a ferroelectric is calculated unpolarised. The superlattice's free planes can polarise. In five junctions with a titanate, barring their moves in the plane changed the r²SCAN line-up by up to 0.05 eV. Relaxed in the DFT code's r²SCAN, eleven alloys' lattice constants lay from 0.1% below to 0.8% above the interpolated ones, so an alloy's strains can be out by that much. Two B cations in equal amounts are in rock-salt order, whose gap may be far from a random alloy's. The layers share an AO plane at one interface and a BO₂ plane at the other, and the barriers are the mean of the two. Those planes leave no charge even where the cations' valences differ, so any electron gas is left out.", "definitions": "The barrier for electrons is the second layer's conduction edge less the first's, and that for holes is the first's valence edge less the second's. Of the four methods, the last is the result, and the only one that the check against measurements speaks of. The substrate only sets the lattice in the plane. Strain is positive under tension, against a lattice that in an alloy is interpolated linearly between calculated ones.", "barriers_from_the_first_layer_into_the_second_eV": {"r²SCAN": {"electrons": 0.798, "holes": -0.279}, "HSE06": {"electrons": 0.679, "holes": -0.156}, "dielectric-dependent hybrid": {"electrons": 0.91, "holes": 0.261}, "that hybrid with spin–orbit coupling": {"electrons": 0.917, "holes": 0.257}}, "calculated_alignment": "straddling (type I)", "layers": [{"material": "Ba₀.₅Ca₀.₅TiO₃", "is_an_ordered_model_of_an_alloy": true, "strains_along_the_cell_vectors_in_the_plane_percent": [0.0, 0.0], "principal_strains_in_the_plane_percent": [0.0, 0.0], "strain_along_the_growth_percent": 0.47, "mean_bonds_A": {"Ti–O": 1.962}, "mean_B_O_B_angles_degrees": {"in the plane": 174.0, "across the plane": 169.6}, "electronic_permittivity_r2scan": 5.84, "share_of_exact_exchange": 0.171, "orbitals_of_the_edges_r2scan": {"valence": {"O 2p": 0.991, "Ti 3d": 0.006}, "conduction": {"O 2p": 0.01, "Ti 3d": 0.99}}, "gap_eV": {"r²SCAN": 2.302, "HSE06": 3.372, "dielectric-dependent hybrid": 3.396, "that hybrid with spin–orbit coupling": 3.39}, "structure_before_relaxing_A": {"symbols": ["O", "O", "O", "O", "O", "O", "O", "O", "O", "O", "O", "O", "Ti", "Ti", "Ti", "Ti", "Ba", "Ca", "Ba", "Ca"], "cell": [[5.525, 0.0, 0.0], [0.0, 5.525, 0.0], [0.0, 0.0, 7.813]], "positions": [[1.243125, 1.519375, -0.195338], [4.005625, 1.243125, 0.195338], [1.519375, 4.281875, -0.195338], [4.281875, 4.005625, 0.195338], [0.276231, 0.0, 1.95325], [2.486269, 2.7625, 1.95325], [1.243125, 1.519375, 4.101838], [4.005625, 1.243125, 3.711162], [1.519375, 4.281875, 4.101838], [4.281875, 4.005625, 3.711162], [-0.276231, 0.0, 5.85975], [3.038731, 2.7625, 5.85975], [0.0, 0.0, 0.0], [2.7625, 2.7625, 0.0], [0.0, 0.0, 3.9065], [2.7625, 2.7625, 3.9065], [2.7625, 0.0, 1.95325], [0.0, 2.7625, 1.95325], [2.7625, 0.0, 5.85975], [0.0, 2.7625, 5.85975]]}, "structure_after_relaxing_A": {"symbols": ["O", "O", "O", "O", "O", "O", "O", "O", "O", "O", "O", "O", "Ti", "Ti", "Ti", "Ti", "Ba", "Ca", "Ba", "Ca"], "cell": [[5.525, 0.0, 0.0], [0.0, 5.525, 0.0], [0.0, 0.0, 7.849369]], "positions": [[1.301945, 1.460567, 7.69142], [4.134883, 1.372382, 0.0003], [1.390117, 4.152618, 7.849069], [4.223055, 4.064433, 0.157949], [0.080583, 0.15938, 1.962342], [2.602591, 2.682211, 1.962342], [1.301945, 1.460567, 4.082634], [4.134883, 1.372382, 3.924385], [1.390117, 4.152618, 3.924985], [4.223055, 4.064433, 3.766736], [5.444417, -0.15938, 5.887027], [2.922409, 2.842789, 5.887027], [0.0, -0.0, 0.0], [2.7625, 2.7625, 0.0], [0.0, -0.0, 3.924685], [2.7625, 2.7625, 3.924685], [2.776122, -0.01368, 1.962342], [0.046719, 2.715646, 1.962342], [2.748878, 0.01368, 5.887027], [-0.046719, 2.809354, 5.887027]]}}, {"material": "SrHf₀.₂₅Ge₀.₇₅O₃", "is_an_ordered_model_of_an_alloy": true, "strains_along_the_cell_vectors_in_the_plane_percent": [0.86, 0.86], "principal_strains_in_the_plane_percent": [0.86, 0.86], "strain_along_the_growth_percent": -0.09, "mean_bonds_A": {"Hf–O": 2.047, "Ge–O": 1.916}, "mean_B_O_B_angles_degrees": {"in the plane": 175.0, "across the plane": 180.0}, "electronic_permittivity_r2scan": 4.11, "share_of_exact_exchange": 0.244, "orbitals_of_the_edges_r2scan": {"valence": {"O 2p": 0.999}, "conduction": {"O 2s": 0.197, "O 2p": 0.201, "Hf 6s": 0.042, "Hf 5d": 0.006, "Ge 4s": 0.532, "Sr 5s": 0.014}}, "gap_eV": {"r²SCAN": 2.821, "HSE06": 3.894, "dielectric-dependent hybrid": 4.567, "that hybrid with spin–orbit coupling": 4.563}, "structure_before_relaxing_A": {"symbols": ["O", "O", "O", "O", "O", "O", "O", "O", "O", "O", "O", "O", "Hf", "Ge", "Ge", "Ge", "Sr", "Sr", "Sr", "Sr"], "cell": [[5.525, 0.0, 0.0], [0.0, 5.525, 0.0], [0.0, 0.0, 7.708386]], "positions": [[1.243125, 1.519375, -0.192686], [4.005625, 1.243125, 0.192686], [1.519375, 4.281875, -0.192686], [4.281875, 4.005625, 0.192686], [0.276283, 0.0, 1.927097], [2.486217, 2.7625, 1.927097], [1.243125, 1.519375, 4.046879], [4.005625, 1.243125, 3.661507], [1.519375, 4.281875, 4.046879], [4.281875, 4.005625, 3.661507], [-0.276283, 0.0, 5.78129], [3.038783, 2.7625, 5.78129], [0.0, 0.0, 0.0], [2.7625, 2.7625, 0.0], [0.0, 0.0, 3.854193], [2.7625, 2.7625, 3.854193], [2.7625, 0.0, 1.927097], [0.0, 2.7625, 1.927097], [2.7625, 0.0, 5.78129], [0.0, 2.7625, 5.78129]]}, "structure_after_relaxing_A": {"symbols": ["O", "O", "O", "O", "O", "O", "O", "O", "O", "O", "O", "O", "Hf", "Ge", "Ge", "Ge", "Sr", "Sr", "Sr", "Sr"], "cell": [[5.525, 0.0, 0.0], [0.0, 5.525, 0.0], [0.000186, -0.000114, 7.740653]], "positions": [[1.346737, 1.545546, 7.74051], [3.979341, 1.346512, -0.00029], [1.545845, 4.178374, 7.740943], [4.178449, 3.97934, 0.000143], [5e-06, 0.000352, 2.041952], [2.762776, 2.762048, 1.987431], [1.403393, 1.360791, 3.870502], [4.164216, 1.403282, 3.870781], [1.36097, 4.121604, 3.869872], [4.121793, 4.164095, 3.870151], [5.525181, -0.000466, 5.698701], [2.76241, 2.762839, 5.753222], [-0.0, 0.0, 0.0], [2.7625, 2.7625, 0.0], [9.3e-05, -5.7e-05, 3.870326], [2.762593, 2.762443, 3.870326], [2.762811, -8.7e-05, 2.020018], [0.000262, 2.762634, 2.019922], [2.762375, -2.6e-05, 5.720635], [-7.6e-05, 2.762252, 5.720731]]}}], "superlattice": {"thicknesses_A": {"Ba₀.₅Ca₀.₅TiO₃": 21.6, "SrHf₀.₂₅Ge₀.₇₅O₃": 25.2}, "atoms_held": [1, 3, 6, 8, 11, 14, 17, 20, 23, 26, 29, 31, 34, 36, 39, 42, 45, 48, 51, 53, 56, 59, 63, 66, 70, 73, 76, 79, 82, 85, 89, 92, 95, 98, 102, 105, 108, 111, 115, 118], "structure_before_relaxing_A": {"symbols": ["O", "O", "O", "O", "O", "O", "O", "O", "O", "O", "O", "O", "O", "O", "O", "O", "O", "O", "O", "O", "O", "O", "O", "O", "O", "O", "O", "O", "O", "O", "O", "O", "O", "Ti", "Ti", "Ti", "Ti", "Ti", "Ti", "Ti", "Ti", "Ti", "Ti", "Ti", "Ba", "Ba", "Ba", "Ca", "Ca", "Ca", "Ba", "Ba", "Ca", "Ca", "Ca", "O", "O", "O", "O", "O", "O", "O", "O", "O", "O", "O", "O", "O", "O", "O", "O", "O", "O", "O", "O", "O", "O", "O", "O", "O", "O", "O", "O", "O", "O", "O", "O", "O", "O", "O", "O", "O", "O", "O", "Hf", "Hf", "Hf", "Ge", "Ge", "Ge", "Ge", "Ge", "Ge", "Ge", "Ge", "Ge", "Ge", "Sr", "Sr", "Sr", "Sr", "Sr", "Sr", "Sr", "Sr", "Sr", "Sr", "Sr", "Sr", "Sr"], "cell": [[5.525, 0.0, 0.0], [0.0, 5.525, 0.0], [0.000604, -0.00037, 46.742887]], "positions": [[1.30255, 1.460197, 46.584938], [1.301945, 1.460567, 7.69142], [1.301945, 1.460567, 15.540789], [4.134883, 1.372382, 7.849669], [4.134883, 1.372382, 15.699038], [1.390722, 4.152248, 46.742587], [1.390117, 4.152618, 7.849069], [1.390117, 4.152618, 15.698438], [4.223055, 4.064433, 8.007318], [4.223055, 4.064433, 15.856687], [0.080583, 0.15938, 1.962342], [0.080583, 0.15938, 9.811711], [0.080583, 0.15938, 17.66108], [2.602591, 2.682211, 1.962342], [2.602591, 2.682211, 9.811711], [2.602591, 2.682211, 17.66108], [1.301945, 1.460567, 4.082634], [1.301945, 1.460567, 11.932003], [1.301945, 1.460567, 19.781372], [4.134883, 1.372382, 3.924385], [4.134883, 1.372382, 11.773754], [4.134883, 1.372382, 19.623123], [1.390117, 4.152618, 3.924985], [1.390117, 4.152618, 11.774354], [1.390117, 4.152618, 19.623723], [4.223055, 4.064433, 3.766736], [4.223055, 4.064433, 11.616105], [4.223055, 4.064433, 19.465474], [5.444417, 5.36562, 5.887027], [5.444417, 5.36562, 13.736396], [2.922409, 2.842789, 5.887027], [2.922409, 2.842789, 13.736396], [2.922409, 2.842789, 21.585765], [0.0, 0.0, -0.0], [5.525, 0.0, 7.849369], [5.525, 0.0, 15.698738], [2.7625, 2.7625, 7.849369], [2.7625, 2.7625, 15.698738], [5.525, 0.0, 3.924685], [5.525, 0.0, 11.774054], [5.525, 0.0, 19.623423], [2.7625, 2.7625, 3.924685], [2.7625, 2.7625, 11.774054], [2.7625, 2.7625, 19.623423], [2.776122, 5.51132, 1.962342], [2.776122, 5.51132, 9.811711], [2.776122, 5.51132, 17.66108], [0.046719, 2.715646, 1.962342], [0.046719, 2.715646, 9.811711], [0.046719, 2.715646, 17.66108], [2.748878, 0.01368, 5.887027], [2.748878, 0.01368, 13.736396], [5.478281, 2.809354, 5.887027], [5.478281, 2.809354, 13.736396], [5.478281, 2.809354, 21.585765], [1.346598, 1.545631, 23.520785], [1.346784, 1.545517, 31.261438], [1.34697, 1.545403, 39.002091], [3.979387, 1.346483, 23.520638], [3.979574, 1.346369, 31.261291], [3.979759, 1.346255, 39.001944], [3.979946, 1.346141, 46.742597], [1.545706, 4.178459, 23.521218], [1.545892, 4.178345, 31.261871], [1.546078, 4.178231, 39.002524], [4.178495, 3.979311, 23.521071], [4.178681, 3.979197, 31.261724], [4.178868, 3.979083, 39.002377], [4.178449, 3.97934, 0.000143], [5.525052, 0.000323, 25.56288], [5.525238, 0.000209, 33.303533], [5.525424, 9.5e-05, 41.044186], [2.762822, 2.762019, 25.508359], [2.763008, 2.761905, 33.249012], [2.763194, 2.761791, 40.989665], [1.40344, 1.360762, 27.39143], [1.403626, 1.360648, 35.132083], [1.403812, 1.360534, 42.872736], [4.164262, 1.403253, 27.391709], [4.164448, 1.403139, 35.132362], [4.164634, 1.403025, 42.873015], [1.361017, 4.121575, 27.3908], [1.361202, 4.121461, 35.131453], [1.361388, 4.121347, 42.872106], [4.12184, 4.164066, 27.391079], [4.122026, 4.163952, 35.131732], [4.122212, 4.163838, 42.872385], [5.525041, 5.524619, 21.478976], [5.525228, 5.524505, 29.219629], [5.525414, 5.524391, 36.960282], [0.000599, 5.524277, 44.700935], [2.762457, 2.76281, 29.27415], [2.762642, 2.762696, 37.014803], [2.762829, 2.762582, 44.755456], [5.525046, -2.9e-05, 23.520928], [5.525232, -0.000143, 31.261581], [5.525419, -0.000257, 39.002234], [2.762547, 2.762471, 23.520928], [2.762733, 2.762357, 31.261581], [2.762919, 2.762243, 39.002234], [2.7625, 2.7625, 0.0], [5.52514, -8.6e-05, 27.391254], [5.525326, -0.0002, 35.131907], [5.525512, -0.000314, 42.87256], [2.762639, 2.762414, 27.391254], [2.762825, 2.7623, 35.131907], [2.763011, 2.762186, 42.87256], [2.762857, -0.000116, 25.540946], [2.763043, -0.00023, 33.281599], [2.76323, 5.524656, 41.022252], [5.525308, 2.762605, 25.54085], [0.000495, 2.762491, 33.281503], [0.000681, 2.762377, 41.022156], [2.762236, 5.9e-05, 21.50091], [2.762422, -5.5e-05, 29.241563], [2.762608, -0.000169, 36.982216], [2.762794, -0.000283, 44.722869], [5.524971, 2.762223, 29.241659], [5.525157, 2.762109, 36.982312], [5.525343, 2.761995, 44.722965]]}, "structure_after_relaxing_A": {"symbols": ["O", "O", "O", "O", "O", "O", "O", "O", "O", "O", "O", "O", "O", "O", "O", "O", "O", "O", "O", "O", "O", "O", "O", "O", "O", "O", "O", "O", "O", "O", "O", "O", "O", "Ti", "Ti", "Ti", "Ti", "Ti", "Ti", "Ti", "Ti", "Ti", "Ti", "Ti", "Ba", "Ba", "Ba", "Ca", "Ca", "Ca", "Ba", "Ba", "Ca", "Ca", "Ca", "O", "O", "O", "O", "O", "O", "O", "O", "O", "O", "O", "O", "O", "O", "O", "O", "O", "O", "O", "O", "O", "O", "O", "O", "O", "O", "O", "O", "O", "O", "O", "O", "O", "O", "O", "O", "O", "O", "O", "Hf", "Hf", "Hf", "Ge", "Ge", "Ge", "Ge", "Ge", "Ge", "Ge", "Ge", "Ge", "Ge", "Sr", "Sr", "Sr", "Sr", "Sr", "Sr", "Sr", "Sr", "Sr", "Sr", "Sr", "Sr", "Sr"], "cell": [[5.525, 0.0, 0.0], [0.0, 5.525, 0.0], [0.000604, -0.00037, 46.742887]], "positions": [[1.391548, 1.402993, 46.659827], [1.301945, 1.460567, 7.69142], [1.313419, 1.481184, 15.523471], [4.134883, 1.372382, 7.849669], [4.15796, 1.407933, 15.703353], [1.385555, 4.091061, 46.704219], [1.390117, 4.152618, 7.849069], [1.393188, 4.171786, 15.701861], [4.223055, 4.064433, 8.007318], [4.230329, 4.096164, 15.865162], [0.048841, -0.013035, 1.922651], [0.080583, 0.15938, 9.811711], [0.100677, 0.212797, 17.653395], [2.653095, 2.721989, 1.890401], [2.602591, 2.682211, 9.811711], [2.609454, 2.675169, 17.662453], [1.326305, 1.394478, 4.002911], [1.301945, 1.460567, 11.932003], [1.301256, 1.507327, 19.849008], [4.145907, 1.334896, 3.895752], [4.134883, 1.372382, 11.773754], [4.094878, 1.276636, 19.682345], [1.379074, 4.087034, 3.910521], [1.390117, 4.152618, 11.774354], [1.533583, 4.246108, 19.675349], [4.215621, 4.030196, 3.784862], [4.223055, 4.064433, 11.616105], [4.364755, 3.964079, 19.378209], [5.455584, 5.355892, 5.870861], [5.444417, 5.36562, 13.736396], [2.908884, 2.8229, 5.865827], [2.922409, 2.842789, 13.736396], [2.986549, 2.913086, 21.586243], [0.011731, 0.048118, -0.017888], [5.525, 0.0, 7.849369], [5.499204, -0.036438, 15.694119], [2.7625, 2.7625, 7.849369], [2.718172, 2.730756, 15.713171], [5.525689, 0.075667, 3.910807], [5.525, 0.0, 11.774054], [5.460246, -0.026781, 19.597333], [2.77749, 2.823324, 3.881785], [2.7625, 2.7625, 11.774054], [2.68871, 2.769907, 19.679849], [2.77481, 5.537192, 1.917472], [2.776122, 5.51132, 9.811711], [2.764349, 5.503098, 17.668182], [0.060947, 2.926404, 1.894017], [0.046719, 2.715646, 9.811711], [-0.042317, 2.668882, 17.573399], [2.750035, 0.022591, 5.873227], [2.748878, 0.01368, 13.736396], [5.486251, 2.869258, 5.858915], [5.478281, 2.809354, 13.736396], [5.414052, 2.811797, 21.457284], [1.283225, 1.624387, 23.287141], [1.346784, 1.545517, 31.261438], [1.337043, 1.553938, 39.005788], [3.936222, 1.3122, 23.522931], [3.979574, 1.346369, 31.261291], [3.969811, 1.338122, 39.020263], [4.139012, 1.40721, 46.728609], [1.600998, 4.244121, 23.550329], [1.545892, 4.178345, 31.261871], [1.553285, 4.185546, 39.013696], [4.225793, 3.948251, 23.68912], [4.178681, 3.979197, 31.261724], [4.184348, 3.970576, 39.029001], [4.153121, 4.072114, 0.038901], [5.603427, 0.086559, 25.569534], [5.525238, 0.000209, 33.303533], [5.545817, 0.010332, 41.076998], [2.654228, 2.65132, 25.501186], [2.763008, 2.761905, 33.249012], [2.736268, 2.7495, 41.017375], [1.408941, 1.353274, 27.491088], [1.403626, 1.360648, 35.132083], [1.397127, 1.369534, 42.946918], [4.163664, 1.39991, 27.396638], [4.164448, 1.403139, 35.132362], [4.152864, 1.394601, 42.900912], [1.363527, 4.115301, 27.390036], [1.361202, 4.121461, 35.131453], [1.372997, 4.130082, 42.925237], [4.12445, 4.151604, 27.307729], [4.122026, 4.163952, 35.131732], [4.127014, 4.154687, 42.879372], [5.401595, 5.289646, 21.51041], [5.490437, 5.484618, 29.218545], [5.525414, 5.524391, 36.960282], [-0.038867, 5.503403, 44.768879], [2.79955, 2.800249, 29.276258], [2.762642, 2.762696, 37.014803], [2.807954, 2.78077, 44.800355], [5.51672, 0.001538, 23.52093], [5.525232, -0.000143, 31.261581], [5.525861, 7.4e-05, 39.020597], [2.767835, 2.783506, 23.521479], [2.762733, 2.762357, 31.261581], [2.760168, 2.760869, 39.013796], [2.766784, 2.775034, -0.020721], [5.53957, 0.004097, 27.39233], [5.525326, -0.0002, 35.131907], [5.523279, 0.00172, 42.924285], [2.755143, 2.742813, 27.393456], [2.762825, 2.7623, 35.131907], [2.764907, 2.761515, 42.89923], [2.777862, -0.016591, 25.56088], [2.763043, -0.00023, 33.281599], [2.760854, 5.52337, 41.05558], [5.536693, 2.756217, 25.544676], [0.000495, 2.762491, 33.281503], [0.00275, 2.761245, 41.059794], [2.713708, 0.04846, 21.577862], [2.773324, -0.017209, 29.248338], [2.762608, -0.000169, 36.982216], [2.767068, -0.005132, 44.775875], [5.51783, 2.765509, 29.24443], [5.525157, 2.762109, 36.982312], [5.523116, 2.781682, 44.799326]]}}, "run_times": ["r²SCAN relaxation of a strained layer in the DFT code, 4 runs (20 atoms): 36 to 111 s each on 16 vCPUs (AMD EPYC, Intel Xeon).", "r²SCAN bands and permittivity of a strained layer in the DFT code, 2 runs (20 atoms): 98 to 143 s each on 16 vCPUs (AMD EPYC).", "r²SCAN, HSE06, dielectric-dependent hybrid and spin–orbit levels of a strained layer in the DFT code, 2 runs (20 atoms): 234 to 289 s each on 16 vCPUs (AMD EPYC, Intel Xeon).", "r²SCAN relaxation of the superlattice (120 atoms): 373 s on 16 vCPUs (Intel Xeon)."]}